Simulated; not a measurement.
{"formula": "MnPd7", "space_group": "Fm-3m", "property": "optical response and colour of a metal", "method": {"name": "r²SCAN", "program": "dft", "known_error": "In our tests on 21 metals, its reflectance near 633 nm missed the measured one by 4 percentage points in the median, but by 19 to 28 in copper, TiN and AuAl₂, and in an earlier test by 38 in VN."}, "notes": ["The spectrum is that of independent particles, without local fields or spin–orbit coupling. The free electrons' damping isn't calculated, but taken as 0.1 eV. The transitions between bands are smeared by 0.1 eV, and their lifetimes, which would smooth peaks and dips, are left out.", "A reflectance is a flat surface's at normal incidence, and the colour is that of its mirror reflection in daylight. They and ε are means over polarisations. The film is free-standing and has that mean ε, and the sunlight is AM1.5G. The sphere is far smaller than the wavelength, and a value for a range is a mean over photon energy.", "These are the figures of the magnetic order that is given, and can change much with that order. The plasma energy and colour can be far off if the moments are false.", "The lowest plasmon is taken as the first energy at which ε₁ rises through zero with an ε₂ under 2, or under 5 if that zero is sharp. The strongest peak of energy loss can lie far higher.", "The remaining notes are on the crystal's structure and ground state.", "r²SCAN can give a metal moments that are too large, or that the real one lacks, and can choose the wrong order."], "values": {"unscreened_plasma_energy_of_free_electrons_eV": 6.18, "lowest_plasmon_eV": 7.93, "interband_onset_eV": null, "reflectance_percent": {"450 nm": 59, "550 nm": 63, "633 nm": 70, "650 nm": 71}, "permittivity_at_633_nm": {"ε1": -13, "ε2": 15}, "interband_ε2": {"0.5 eV": 62, "0.75 eV": 53, "1 eV": 40, "1.25 eV": 29, "1.5 eV": 22, "2 eV": 14, "3 eV": 11, "5 eV": 6.2}, "plasmonic_quality_−ε1/ε2_at_633_nm": 0.84, "colour_CIELAB": {"L*": 84, "a*": 2, "b*": 5, "C*": 5}, "sunlight_absorbed_by_an_opaque_piece_percent": 28, "daylight_through_a_10_nm_film_percent": 27, "absorption_of_a_small_sphere_in_water_um2_per_um3": {"400 to 700 nm": 19, "700 to 1350 nm": 3.4}, "mean_interband_ε2_from_800_to_2500_nm": 40}, "structure": {"cell": {"a": 7.816}, "sites": [["Mn", "4a", 0, 0, 0], ["Pd", "4b", 0.5, 0.5, 0.5], ["Pd", "24d", 0, 0.25, 0.25]], "relaxed_in": "r²SCAN", "starting_structure": "a calculated one from the Open Quantum Materials Database"}, "ground_state": {"method": "r²SCAN", "program": "dft", "energy_above_hull_meV_per_atom": 0, "magnetic_order": "ferromagnetic"}, "notes_on_the_results": {"notes": ["With the transitions between bands, the lowest plasmon lies at 7.93 eV, where the mean ε₁ rises through zero and ε₂, with the free electrons' part, is 1.6.", "The mean ε₂ of the transitions between bands is already over 1 at 0.3 eV, the lowest energy that is looked at, so no onset is given. A clear window, in which it stays under 1 just above the plasmon, is looked for only where the plasmon lies under 5 eV.", "The absorption of a small sphere of it in water has no strong, clear peak between 0.5 and 5 eV, but rises to 87 μm² per μm³ by 5 eV. The sphere's plasmon needs ε₁ near −3.5 and a small ε₂."]}, "run_times": {"this_property": ["r²SCAN single point with independent-particle optics (8 atoms, 9×9×9 k-mesh, 77 empty bands, spin-polarised): 9.5 min on 4 vCPUs (AMD EPYC)."]}}